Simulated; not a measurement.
{"formula": "FePt2Zn", "space_group": "P4/mmm", "property": "relaxed structure and formation energy", "method": {"name": "r²SCAN", "program": "our DFT code", "known_error": "On magnetic metals in our tests, it missed measured formation enthalpies by 0.08 eV per atom and volumes by 2% on average. Its competing phases and elements may have used any of our builds. Put on one zero, their energies agreed within 0.13 meV per atom in nine of ten, but about one magnetic run in fifty ended in another state."}, "notes": ["A learned potential took the relaxation's first steps, and DFT finished it. No distortion of lower symmetry was looked for, except any that an order of spins or orbitals brings, so the crystal may be unstable against one.", "The values with spin–orbit coupling rest on a further run, with no atom moved and the spins started along c. All the others leave it out. In our tests on six compounds, our DFT code and VASP differed by 0.01 eV per atom on average in the coupling's effect on the formation energy.", "The hull is built from a list of measured and predicted phases of these elements, in the same method. Most of those were relaxed by a learned potential and then loosely by DFT, which in a few left the potential's cell as it was.", "In our tests the cohesive energies of 22 transition metals missed by 0.4 eV per atom on average, and a compound carries its elements' errors in proportion.", "The states at the Fermi level are averaged over about 0.1 eV.", "The formation energy is relative to ferromagnetic bcc Fe, fcc Pt and hcp Zn.", "Our list of phases has no other structure of this formula, so none was compared.", "r²SCAN puts the magnetic metals Cr, Fe and Co too low in energy beside many of their compounds, so one that has been made can seem unstable, most of all where that element is among its competing phases. In our tests, the formation energies of CoSb, Co₂P, Zr₂Co, HfCo₂, FeGe, FeSi and Cr₃Si lay about 0.1 to 0.2 eV per atom above measured ones, but those of Pt's alloys with Cr or Fe (CrPt₃, FePt, FePt₃ and Fe₃Pt) lay about as far below.", "r²SCAN can give a metal moments that are too large, or that the real one lacks, and can choose the wrong order."], "structure": {"cell": {"a": 2.798, "c": 7.17}, "sites": [["Fe", "1a", 0, 0, 0], ["Pt", "2h", 0.5, 0.5, 0.2495], ["Zn", "1b", 0, 0, 0.5]], "relaxed_in": "r²SCAN", "before_relaxation": {"source": "a calculated one from the Alexandria database", "space_group": "P4/mmm", "cell": {"a": 2.823, "c": 7.2}, "sites": [["Fe", "1a", 0, 0, 0], ["Pt", "2h", 0.5, 0.5, 0.2469], ["Zn", "1b", 0, 0, 0.5]]}}, "values": {"formation_energy_eV_per_atom": -0.484, "energy_above_hull_meV_per_atom": 2, "cohesive_energy_eV_per_atom": 4.86, "band_gap_eV": 0.0, "states_at_fermi_level_per_eV_per_atom": 0.39, "unenhanced_sommerfeld_coefficient_mJ_per_K2_per_mol_of_atoms": 0.93, "density_g_per_cm3": 15.12, "volume_Å3_per_atom": 14.04, "magnetic_order": "ferromagnetic", "kind_of_order_is_decided_in_this_method": true, "net_moment_μB_per_formula_unit": 3.72, "formation_energy_with_spin_orbit_eV_per_atom": -0.46, "band_gap_with_spin_orbit_eV": 0.0, "states_at_fermi_level_with_spin_orbit_per_eV_per_atom": 0.4, "dimensions_of_bonding": 3, "is_polar": false, "nearest_neighbours_Å": {"Fe–Pt": 2.67, "Pt–Zn": 2.67}, "neighbours": {"Fe": "8 Pt at 2.67 Å and 4 Fe at 2.80 Å [cuboctahedron]", "Pt": "4 Fe at 2.67 Å, 4 Zn at 2.67 Å and 4 Pt at 2.80 Å [cuboctahedron]", "Zn": "8 Pt at 2.67 Å and 4 Zn at 2.80 Å [cuboctahedron]"}, "shortest_distances_of_other_pairs_Å": {"Fe–Zn": 3.59}, "lowest_mixture_of_other_formulas": [{"formula": "FePt", "space_group": "P4/mmm", "share_of_atoms": 0.5, "formation_energy_eV_per_atom": -0.341, "structure_is_from": "the Materials Project"}, {"formula": "PtZn", "space_group": "P4/mmm", "share_of_atoms": 0.5, "formation_energy_eV_per_atom": -0.632, "structure_is_from": "the Materials Project"}], "energy_above_that_mixture_meV_per_atom": 2}, "notes_on_the_results": {"notes": ["The relaxed crystal is itself among the listed phases, one from Alexandria."]}, "run_times": {"relaxation_and_ground_state": ["The learned potential PET-OMat, first guess at the structure, which DFT may not use (4 atoms): 10 s on 4 vCPUs (AMD EPYC).", "Our DFT code, r²SCAN single point, 14 runs: from 6 s (4 atoms, 588 k-points, light settings) to 25 s (16 atoms, 162 k-points, spin-polarised, light settings) on 4 vCPUs (AMD EPYC), summing to 2.8 min.", "Our DFT code, r²SCAN single point, 4 runs (spin-polarised): from 10 s (16 atoms, 150 k-points, light settings) to 29 s (16 atoms, 1,156 k-points) on 16 vCPUs, summing to 70 s.", "Our DFT code, r²SCAN relaxation (4 atoms, 845 k-points, spin-polarised, 5 steps): 16 s on 4 vCPUs (AMD EPYC).", "Our DFT code, r²SCAN relaxation, 6 runs (spin-polarised): from 13 s (8 atoms, 784 k-points, 5 steps) to 52 s (16 atoms, 1,156 k-points, 4 steps) on 16 vCPUs (AMD EPYC), summing to 2.3 min.", "Our DFT code, r²SCAN single point with band energies (4 atoms, 4,624 k-points, bands at 333 k-points, spin-polarised): 18 s on 16 vCPUs (AMD EPYC).", "Our DFT code, r²SCAN single point with density of states (4 atoms, 3,200 k-points, spin-polarised): 17 s on 16 vCPUs (AMD EPYC).", "Our DFT code, r²SCAN+SOC single point with density of states (4 atoms, 3,200 k-points): 30 s on 16 vCPUs (AMD EPYC).", "Together these used 85 vCPU-minutes."]}}